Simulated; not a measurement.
{"formula": "BiFe2CmO6", "space_group": "Pmc2_1", "property": "Bader charges", "method": {"name": "r²SCAN+U (U = 2.5 eV on Fe), with Bader's analysis of the density", "program": "our DFT code", "known_error": "In our tests on over 100 crystals, our DFT code's and VASP's mean charges of an element differed by 0.01 e in the median, and by about 0.3 e at most, in perchlorates, where our DFT code's match a calculation with all the electrons."}, "notes": ["A Bader charge is not an oxidation state: in a salt it's usually smaller, and in an alloy it also counts how the atoms share the space.", "Our own script averages the atoms' charges, and gives any maximum of the density on a bond between two like atoms of a non-metal or metalloid to those atoms.", "The values leave out spin–orbit coupling.", "The remaining notes are on the crystal's structure and ground state.", "Nearly all the compounds of Cm from which the hull is built are copies of like elements' compounds, so a missing competing phase is likelier than usual.", "In our tests on oxides, the gap in r²SCAN with a U missed measured ones by 0.5 eV on average, and was about as often too wide as too narrow.", "With spin–orbit coupling a gap in r²SCAN+U is usually too narrow, so it needn't be nearer the real one than the gap without.", "r²SCAN+U can choose the wrong magnetic order, or give one to a crystal that really has none."], "values": {"mean_charges_e": {"Bi": 1.96, "Fe": 1.89, "Cm": 2.13, "O": -1.31}, "mean_basin_volumes_Å3": {"Bi": 16.6, "Fe": 7.4, "Cm": 16.2, "O": 12.0}}, "structure": {"cell": {"a": 7.797, "b": 5.43, "c": 5.643}, "sites": [["Bi", "2a", 0, 0.2412, 0], ["Fe", "4c", 0.2516, 0.2508, 0.4546], ["Cm", "2b", 0.5, 0.2647, 0.8987], ["O", "2a", 0, 0.3468, 0.4294], ["O", "2b", 0.5, 0.1555, 0.4844], ["O", "4c", 0.206, 0.0575, 0.7616], ["O", "4c", 0.3025, 0.4529, 0.1626]], "relaxed_in": "r²SCAN+U (U = 2.5 eV on Fe)", "starting_structure": "a guess, made by putting other elements into another crystal's structure, with its cell estimated from like compounds, by learned potentials and a fit to DFT's volumes"}, "ground_state": {"method": "r²SCAN+U", "program": "our DFT code", "energy_above_hull_meV_per_atom": 17, "magnetic_order": "antiferromagnetic"}, "run_times": {"this_property": ["Our DFT code, r²SCAN+U single point with Bader charges (20 atoms, 160 k-points, spin-polarised): 3.0 min on 16 vCPUs (Intel Xeon)."]}}